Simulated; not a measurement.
{"formula": "Ni9Ga2Te", "space_group": "P4/mmm", "property": "magnetic moments under pressure", "method": {"name": "r²SCAN, from cells of slightly less and more volume with the shape and atoms relaxed, at 0 K", "program": "dft", "known_error": "In our tests of r²SCAN on three strongly magnetic metals, the net moment's fall with pressure was within 12% of the measured one in two of them, but three times too small in YFe₂, and in 29 crystals whose d ln m/d ln V was 1 or more, another meta-GGA found no magnetic order in half, and typically differed by a factor of two in the rest."}, "notes": ["The values leave out spin–orbit coupling."], "caution": "The crystal's structure or ground state is in some doubt; see the notes after the results.", "structure": {"cell": {"a": 3.606, "c": 10.735}, "sites": [["Ni", "1a", 0, 0, 0], ["Ni", "2e", 0, 0.5, 0.5], ["Ni", "2g", 0, 0, 0.3382], ["Ni", "4i", 0, 0.5, 0.1777], ["Ga", "2h", 0.5, 0.5, 0.3413], ["Te", "1c", 0.5, 0.5, 0]], "relaxed_in": "r²SCAN", "starting_structure": "a calculated one from the Alexandria database"}, "values": {"log_moment_slope_with_log_volume": 3.4, "hydrostatic_bulk_modulus_GPa": 189}, "ground_state": {"method": "r²SCAN", "program": "dft", "energy_above_hull_meV_per_atom": 73, "magnetic_order": "ferromagnetic", "kind_of_order_is_decided_in_this_method": false}, "notes_on_the_results": {"notes": ["With 2% less and more volume (steps of 0.02 in ln V), and the shape and atoms relaxed, in the same magnetic order, the pressure changes by +3.97 and −3.58 GPa, which is a bulk modulus of 189 GPa. Each 1% of volume changes a by 0.32% and c by 0.36%.", "The integral of the spin density's size, which is 0.23 μB per atom, changes by −6.48% when squeezed and by +7.13% when stretched, so d ln m/d ln V is 3.40. The net moment changes by −0.122 and +0.137 μB per formula unit.", "The remaining notes are on the crystal's structure and ground state.", "The magnetic order is undecided, since the lowest states are too close to rank with confidence. DFT often gives a metal weak moments that the real one lacks, so this one's may not be real."]}, "run_times": {"this_property": ["r²SCAN relaxation in a fixed cell, 5 runs (12 atoms, 588 k-points, spin-polarised): from 22 s (2 steps) to 57 s (3 steps) on 16 vCPUs (Intel Xeon), summing to 4.0 min."]}}